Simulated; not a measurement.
{"formula": "C13H20Br2N4Ni", "space_group": "P-1", "property": "refractive index and optical absorption", "method": {"name": "r²SCAN+rVV10 by independent particles, moved to HSE06's gap, without excitons, local fields, phonons or spin–orbit coupling", "program": "dft", "known_error": "We have no test on magnets, and in our tests on 54 other crystals with direct gaps over 1.2 eV, it missed the refractive index measured below the gap by 3% on average."}, "notes": ["The onsets share the error of HSE06's gap. In our tests on 44 magnetic insulators of 3d metals, HSE06 missed the measured gap, mostly an edge of absorption, by 0.7 eV on average, and was usually too wide.", "Coordinates of k are in the reciprocal axes of the conventional cell.", "The remaining notes are on the crystal's structure and ground state.", "Without a U, the gap in r²SCAN+rVV10 of a compound with moments on an open d shell can be several times too narrow.", "r²SCAN+rVV10 can choose the wrong magnetic order, or give one to a crystal that really has none."], "caution": "Some of these results are doubtful; see the notes after them.", "structure": {"cell": {"a": 8.224, "b": 8.171, "c": 13.741, "alpha": 85.96, "beta": 74.26, "gamma": 60.96}, "sites": [["N", "2i", 0.0117, 0.3009, 0.0913], ["N", "2i", 0.078, 0.7447, 0.6278], ["N", "2i", 0.1581, 0.7045, 0.881], ["N", "2i", 0.2377, 0.6011, 0.65], ["H", "2i", 0.0057, 0.9369, 0.7434], ["H", "2i", -0.0006, 0.8183, 0.1262], ["H", "2i", 0.0285, 0.5396, 0.7847], ["H", "2i", 0.0895, 0.2296, 0.5739], ["H", "2i", 0.1135, 0.034, 0.5123], ["H", "2i", 0.1549, -0.0114, 0.3322], ["H", "2i", 0.1882, 0.3914, 0.1205], ["H", "2i", 0.2352, 0.4456, 0.4372], ["H", "2i", 0.2485, 0.1435, 0.4511], ["H", "2i", 0.2719, 0.2123, 0.2614], ["H", "2i", 0.2841, 0.3774, 0.9462], ["H", "2i", 0.3075, 0.0559, 0.1668], ["H", "2i", 0.324, 0.2037, 0.859], ["H", "2i", 0.3161, 0.8494, 0.0385], ["H", "2i", 0.3832, 0.849, 0.9033], ["H", "2i", 0.3991, 0.1395, 0.9712], ["H", "2i", 0.3897, 0.7007, 0.4194], ["H", "2i", 0.4602, 0.2025, 0.6386], ["H", "2i", 0.4772, 0.6371, 0.963], ["H", "2i", 0.4662, 0.8019, 0.4953], ["Ni", "2i", 0.3582, 0.6294, 0.7488], ["C", "2i", 0.0243, 0.7773, 0.0483], ["C", "2i", 0.0539, 0.6999, 0.5417], ["C", "2i", 0.0678, 0.1082, 0.2945], ["C", "2i", 0.0895, 0.3426, 0.1635], ["C", "2i", 0.096, 0.2563, 0.9906], ["C", "2i", 0.1079, 0.1701, 0.5008], ["C", "2i", 0.1803, 0.7522, 0.9663], ["C", "2i", 0.2052, 0.5217, 0.5065], ["C", "2i", 0.1961, 0.1745, 0.2207], ["C", "2i", 0.2851, 0.2446, 0.9393], ["C", "2i", 0.316, 0.464, 0.576], ["C", "2i", 0.3489, 0.7737, 0.9675], ["C", "2i", 0.4903, 0.2811, 0.5749], ["Br", "2i", 0.357, 0.9187, 0.7015], ["Br", "2i", 0.3454, 0.6078, 0.2279]], "relaxed_in": "r²SCAN+rVV10", "starting_structure": "a measured one from the Crystallography Open Database"}, "values": {"refractive_index_at_long_wavelengths": 1.69, "electronic_permittivity": 2.87, "refractive_index_at_589_nm": 1.72, "refractive_index_at_589_nm_by_polarisation": {"at 32° from b": 1.66, "at 46° from c": 1.73, "at 34° from a": 1.77}, "birefringence_at_long_wavelengths": 0.099, "birefringence_at_589_nm": 0.108, "abbe_number": 36, "onset_of_direct_absorption_at_1_per_μm_eV": 3.91, "onset_above_band_gap_eV": 0.38, "onset_of_direct_absorption_at_10_per_μm_eV": 5.88, "direct_absorption_at_589_nm_per_μm": 0, "efficiency_of_an_ideal_solar_cell_0.5_μm_thick_by_direct_absorption_percent": 0.2}, "ground_state": {"method": "r²SCAN+rVV10", "program": "dft", "energy_above_hull_meV_per_atom": 164, "magnetic_order": "ferromagnetic", "kind_of_order_is_decided_in_this_method": false}, "notes_on_the_results": {"notes": ["Every transition is moved up by 1.84 eV, which makes the least direct gap 3.56 eV, as in HSE06. The band gap in HSE06 is 3.53 eV, and without phonons nothing is absorbed between the two.", "The transition across r²SCAN+rVV10's least direct gap, at a point near k = (0.37, 0.33, 0.01), is forbidden or nearly so: its Kane energy 2|p|²/m is under 0.01 eV. The first transition at that point whose mean Kane energy is 1 eV or more lies 2.98 eV higher.", "Direct absorption that is under 1 per μm, but can still matter in a thick piece, begins at the least direct gap of 3.56 eV.", "Some polarisation reaches 1 per μm at 3.90 eV, and at 4.63 eV all of them do, a spread of 0.73 eV. The first polarisation lies at 27° from c and the last at 39° from b, 41° apart. In between, the strongest absorption falls back to 1.6 per μm, at 4.06 eV.", "Up to 11 eV, the mean ε₂, smoothed by 0.1 eV, has peaks of 0.60 at 4.3 eV, 0.64 at 5.9 eV, 3.4 at 7.0 eV and 2.4 at 8.6 eV.", "The shift exceeds the gap that it corrects, so the strength of the absorption near the edge is uncertain. Where that absorption is strong, the index is uncertain too, even at long wavelengths. In a magnet one shift for all transitions is crude, and those within an ion's own shell, which colour many such crystals, are missing.", "The remaining notes are on the crystal's structure and ground state.", "Its volume ends 7% smaller than in the measured structure from which it began. The calculation leaves out thermal and zero-point expansion.", "The magnetic order is undecided, since the lowest states are too close to rank with confidence."]}, "run_times": {"this_property": ["HSE06 single point with band energies (80 atoms, 12 k-points, bands at 7 k-points, spin-polarised): 2.8 min on 32 vCPUs (Intel Xeon).", "r²SCAN+rVV10 single point with independent-particle optics (80 atoms, 60 k-points, 30-point k-mesh for the optics, 326 bands, k·p interpolation between the k-points, spin-polarised): 5.7 min on 16 vCPUs (Intel Xeon).", "r²SCAN+rVV10 single point with independent-particle optics (80 atoms, 60 k-points, 1 k-point for the optics, 113 empty bands, spin-polarised): 7.0 min on 16 vCPUs (Intel Xeon).", "Together these used 4.9 vCPU-hours."]}}